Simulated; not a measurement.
{"formula": "Sc6CS3", "space_group": "P2_1/c", "property": "Bader charges", "method": {"name": "r²SCAN, with Bader's analysis of the density", "program": "our DFT code", "known_error": "In our tests on over 100 crystals, our DFT code's and VASP's mean charges of an element differed by 0.01 e in the median, and by about 0.3 e at most, in perchlorates, where our DFT code's match a calculation with all the electrons."}, "notes": ["Sites are numbered by element in the order of the structure's list, and are given only where an element's atoms differ by 0.05 e or more.", "A Bader charge is not an oxidation state: in a salt it's usually smaller, and in an alloy it also counts how the atoms share the space.", "Our own script averages the atoms' charges, and gives any maximum of the density on a bond between two like atoms of a non-metal or metalloid to those atoms.", "Electrons between the atoms, as in an electride, count as an atom's unless the density has a maximum there."], "structure": {"cell": {"a": 5.895, "b": 6.672, "c": 10.396, "beta": 119.77}, "sites": [["Sc", "4e", 0.0936, 0.2055, 0.4367], ["Sc", "4e", 0.2455, 0.6668, 0.4205], ["Sc", "4e", 0.3869, 0.026, 0.2271], ["C", "2a", 0, 0, 0], ["S", "2d", 0.5, 0, 0.5], ["S", "4e", 0.1654, 0.1206, 0.7186]], "relaxed_in": "r²SCAN", "starting_structure": "a calculated one from the Alexandria database"}, "values": {"mean_charges_e": {"Sc": 1.31, "C": -2.66, "S": -1.74}, "charges_of_unlike_sites_e": {"Sc1": 1.45, "Sc2": 1.32, "Sc3": 1.17}, "mean_basin_volumes_Å3": {"Sc": 13.5, "C": 20.7, "S": 25.2}}, "ground_state": {"method": "r²SCAN", "program": "our DFT code", "energy_above_hull_meV_per_atom": 123, "magnetic_order": "none"}, "run_times": {"this_property": ["Our DFT code, r²SCAN single point with Bader charges (20 atoms, 240 k-points): 50 s on 16 vCPUs (Intel Xeon)."]}}